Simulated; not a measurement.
{"material": "amorphous Ge₁₃Se₆₅Te₂₂", "nominal_atomic_percent": {"Ge": 13.0, "Se": 65.0, "Te": 22.0}, "how_its_cells_were_made": "A learned potential (a NEP) cooled 6 melts of about 100 atoms (starting temperature 1200 K) at 0.7 K/ps, under 0.3 GPa, and another, PET-MAD, annealed them. VASP, in r²SCAN+rVV10 without spin, then relaxed each glass's atoms and volume at 0 K. The melts were cooled under a load, which was chosen to bring six trial glasses near their measured densities. So fast a quench leaves more disorder than a real glass has, and the composition may really crystallise or unmix.", "cell": "Number 5 of 6. One cell's values scatter about the glass's.", "atoms_in_the_cell": {"Ge": 13, "Se": 65, "Te": 22}, "structure": {"method": "A learned potential's quench, last relaxed in r²SCAN+rVV10 by our DFT code.", "cubic_cell_side_angstrom": 14.682, "positions_angstrom": {"Ge": [[12.01, 3.78, 3.97], [12.64, 6.84, 2.47], [8.47, 10.84, 3.8], [9.66, 9.33, 10.44], [2.95, 6.22, 5.29], [2.81, 8.48, 2.37], [8.16, 1.11, 9.23], [11.46, 10.98, 4.68], [5.49, 10.43, 2.83], [1.01, 6.29, 8.21], [7.89, 6.88, 8.49], [6.41, 5.09, 5.58], [11.04, 1.78, 7.38]], "Se": [[11.58, 14.3, 8.31], [6.68, 8.94, 8.61], [11.4, 5.05, 11.83], [13.29, 12.39, 4.08], [6.64, 1.25, 0.95], [12.25, 1.43, 4.01], [13.32, 11.92, 1.78], [5.19, 2.95, 8.8], [11.75, 9.52, 6.51], [4.79, 0.08, 1.88], [10.27, 11.26, 9.23], [13.81, 8.67, 3.47], [9.97, 4.39, 2.93], [3.52, 10.99, 12.09], [10.44, 6.66, 3.4], [7.03, 5.23, 9.86], [3.47, 11.66, 3.27], [10.14, 7.31, 9.24], [9.44, 3.02, 8.61], [9.54, 12.25, 5.35], [6.83, 2.83, 5.39], [8.34, 6.32, 6.23], [0.19, 1.27, 2.07], [10.42, 9.93, 2.79], [12.26, 0.05, 14.07], [1.7, 6.77, 1.14], [5.86, 6.11, 3.47], [13.75, 4.74, 2.66], [4.98, 8.68, 1.34], [6.37, 3.39, 1.71], [13.06, 2.99, 7.28], [11.7, 4.02, 13.91], [9.3, 6.77, 14.65], [6.01, 6.51, 13.3], [10.24, 1.2, 5.21], [12.56, 7.41, 0.15], [1.88, 4.66, 9.78], [3.04, 8.75, 12.66], [4.98, 12.34, 9.0], [4.52, 5.65, 7.0], [8.22, 3.7, 13.5], [0.38, 14.66, 9.28], [1.91, 2.06, 0.59], [7.32, 12.19, 12.15], [11.94, 4.74, 6.19], [7.21, 11.93, 2.08], [2.95, 14.31, 12.23], [2.95, 8.55, 4.78], [1.67, 0.63, 5.49], [1.9, 10.59, 1.77], [1.64, 11.99, 7.37], [9.43, 14.46, 10.8], [10.1, 2.31, 13.48], [3.89, 11.77, 6.92], [7.58, 0.02, 7.19], [10.94, 9.43, 12.46], [0.86, 5.39, 6.01], [13.67, 8.3, 5.76], [6.24, 1.66, 10.5], [3.73, 1.39, 7.79], [13.5, 6.91, 8.81], [6.69, 9.55, 4.7], [1.29, 14.34, 3.42], [12.54, 11.12, 9.88], [7.88, 14.56, 12.57]], "Te": [[7.17, 9.13, 11.15], [4.37, 7.01, 11.36], [12.32, 12.65, 12.16], [8.95, 9.2, 14.03], [11.2, 12.96, 0.79], [0.3, 5.06, 11.75], [1.95, 1.43, 10.71], [2.8, 8.23, 8.42], [14.29, 7.65, 11.15], [7.23, 12.27, 7.91], [0.16, 11.8, 12.69], [5.38, 11.73, 13.72], [12.8, 0.48, 10.35], [4.2, 2.38, 13.09], [1.25, 14.34, 14.17], [4.23, 1.7, 5.26], [3.65, 4.86, 3.23], [4.66, 4.6, 14.54], [0.22, 8.48, 14.53], [1.22, 10.27, 9.3], [5.68, 14.18, 4.17], [8.91, 5.83, 12.14]]}}, "density": {"method": "The volume that VASP's r²SCAN+rVV10 gave after the learned potential's quench.", "known_error": "It was about 4% under the measured density in 32 chalcogenide glasses and films.", "g_per_cm3": 4.66}, "thermal_conductivity": {"method": "Calculated by the harmonic theory of Allen and Feldman, in r²SCAN+rVV10 without spin, by our plane-wave PAW DFT code. That relaxed the cell's atoms again at its volume, to 0.003 eV/Å, and found its force constants by perturbation theory, at 300 eV and Γ. They were interpolated to 4×4×4 wavevectors, with the long-ranged forces of the Born charges. A mode's diffusivity sums its couplings to the others by the heat flux, and we gave that sum's delta function a Gaussian's standard deviation of 0.34 meV, which is four spacings of the lower half of the modes. The modes have Bose–Einstein statistics, and the structure is frozen at every temperature. Anharmonicity, the long free paths of sound waves, any electrons' heat and a film's interfaces are left out.", "known_error": "It usually reads low, and it failed its check on changes. For about 35 chalcogenide glasses and films at room temperature, it gave a median of about 0.75 of the measured value, and 0.6 to 1.15 for eight in ten. Most bulk selenides read about 0.7, as did Ge₂Sb₂Te₅, the best-measured film, while one laboratory's films and two Te-rich glasses mostly read high. It followed the changes among bulk Ge–Ga–Se glasses, but among like tellurides it did worse than assuming none. Other temperatures are unchecked, and many such glasses soften or crystallise below 600 K.", "at_300_k_w_per_m_k": 0.129, "along_x_y_and_z_at_300_k_w_per_m_k": [0.131, 0.133, 0.122], "by_temperature_w_per_m_k": {"100 K": 0.12, "150 K": 0.125, "200 K": 0.127, "250 K": 0.128, "300 K": 0.129, "400 K": 0.129, "500 K": 0.129, "600 K": 0.13}}, "dielectric_response": {"method": "Perturbation theory in r²SCAN+rVV10 by our DFT code, on one shifted k-point, with the ions' part from the harmonic modes at Γ. One soft mode can dominate that part in a cell.", "known_error": "These weren't checked against measurements, and defect levels in a quenched cell's gap can inflate them. In 99 chalcogenide cells the electronic constant was a median 6% above that of a method in VASP, and the static one 9%.", "electronic_dielectric_constant": 9.35, "static_dielectric_constant": 14.1, "mean_born_charges_e": {"Ge": 2.46, "Se": -0.75, "Te": 0.76}}, "run_times": ["r²SCAN+rVV10 relaxation, perturbation theory with a field and Allen–Feldman sums in our DFT code (100 atoms): 1,450 s on 16 vCPUs (AMD EPYC)."]}